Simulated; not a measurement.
{"formula": "Ba8Pt3S", "space_group": "R-3m", "property": "Bader charges", "method": {"name": "r²SCAN+rVV10, with Bader's analysis of the density", "program": "our DFT code", "known_error": "In our tests on over 100 crystals, our DFT code's and VASP's mean charges of an element differed by 0.01 e in the median, and by about 0.3 e at most, in perchlorates, where our DFT code's match a calculation with all the electrons."}, "notes": ["A Bader charge is not an oxidation state: in a salt it's usually smaller, and in an alloy it also counts how the atoms share the space.", "Our own script averages the atoms' charges, and gives any maximum of the density on a bond between two like atoms of a non-metal or metalloid to those atoms.", "Electrons between the atoms, as in an electride, count as an atom's unless the density has a maximum there.", "The values leave out spin–orbit coupling."], "values": {"mean_charges_e": {"Ba": 0.89, "Pt": -1.8, "S": -1.5}, "mean_basin_volumes_Å3": {"Ba": 45.7, "Pt": 44.3, "S": 36.3}, "electrons_outside_the_atoms_per_formula_unit": 0.19}, "structure": {"cell": {"a": 9.128, "c": 22.541}, "sites": [["Ba", "6c", 0, 0, 0.2428], ["Ba", "18h", 0.165, 0.835, 0.0921], ["Pt", "9d", 0.5, 0, 0.5], ["S", "3b", 0, 0, 0.5]], "relaxed_in": "r²SCAN+rVV10", "starting_structure": "a calculated one from the Alexandria database"}, "ground_state": {"method": "r²SCAN+rVV10", "program": "our DFT code", "energy_above_hull_meV_per_atom": 46, "magnetic_order": "none"}, "notes_on_the_results": {"notes": ["The density has maxima away from the nuclei, whose 0.19 electrons per formula unit belong to no atom."]}, "run_times": {"this_property": ["Our DFT code, r²SCAN+rVV10 single point with Bader charges (12 atoms, 6×6×6 k-mesh): 21 s on 16 vCPUs (AMD EPYC)."]}}